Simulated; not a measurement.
{"formula": "La2O2(SO4)", "space_group": "C2/c", "property": "point defect", "of": {"defect": "interstitial O"}, "method": {"name": "r²SCAN supercell at one k-point, searched from several starting structures in PBEsol, relaxed in VASP, given its energies by single points in our DFT code, corrected for its size, and set against HSE06's band edges", "program": "VASP 6.6.1 for the supercells' structures, with our DFT code for their energies, our DFT code for the band edges and the permittivity, and pydefect 0.10.1 for the correction", "known_error": "This sort of defect wasn't checked systematically, but donors' levels deeper than 0.1 eV were 0.4 eV from measured ones on average, and anion vacancies' 0.6 eV; formation energies were 0.5 eV off for Schottky and Frenkel pairs, nearly all in halides, and a like calculation of neutral oxygen vacancies was 0.8 eV off. All those tests but the oxygen vacancies' had VASP's energies for the supercells, and not our DFT code's. The cells weren't relaxed again in our DFT code, which would usually change the energies only slightly. A capture's relaxation and emission peak are more sensitive to that."}, "notes": ["Charges from +2 to −2 were calculated, in a supercell of 72 atoms whose images lie 9.6 Å apart. There, at one mean-value k-point, away from Γ, VASP relaxed 16 defect structures with PBEsol, and then, with r²SCAN, the best at each charge that the defect held. A relaxation stops, often at its first step in the second functional, once it is predicted to gain under 4 meV more in the first or 8 meV in the second, and that gain is counted. One that runs out of steps may have up to 50 meV left. The size correction (after Kumagai and Oba) uses a static permittivity of 10.3 to 17.3 by axis.", "The remaining notes are on the crystal's structure and ground state.", "The gap in r²SCAN is typically 20 to 30% too narrow, by our tests."], "caution": "Some of these results are doubtful; see the notes after them.", "structure": {"cell": {"a": 14.409, "b": 4.288, "c": 8.389, "beta": 107.05}, "sites": [["La", "8f", 0.1673, 0.0057, 0.0836], ["S", "4e", 0, 0.442, 0.25], ["O", "8f", 0.001, 0.2387, 0.3941], ["O", "8f", 0.0888, 0.3657, 0.7931], ["O", "8f", 0.2473, 0.4869, 0.6236]], "relaxed_in": "r²SCAN", "starting_structure": "a calculated one from the Materials Project"}, "values": {"host_band_gap_eV": 6.79, "stable_charges": [2, 1, 0, -1, -2], "transition_levels": [{"charges": "+2/+1", "above_valence_band_eV": 1.04, "below_conduction_band_eV": 5.75}, {"charges": "+1/0", "above_valence_band_eV": 1.04, "below_conduction_band_eV": 5.75}, {"charges": "0/-1", "above_valence_band_eV": 3.29, "below_conduction_band_eV": 3.5}, {"charges": "-1/-2", "above_valence_band_eV": 3.33, "below_conduction_band_eV": 3.46}], "formation_energy_with_fermi_level_at_valence_band_top_eV": {"+2": -0.1, "+1": 0.94, "0": 1.98, "-1": 5.27, "-2": 8.6}, "formation_energy_with_fermi_level_in_mid_gap_eV": 1.81, "growth_for_these_energies": {"favours_the_defect": "most", "chemical_potentials_from_elements_at_0_K_eV": {"O": -1.1}, "in_equilibrium_with": ["O₂ gas at 1000 K and 1 bar"]}, "opposite_growth": {"chemical_potentials_from_elements_at_0_K_eV": {"O": -2.33}, "in_equilibrium_with": ["solid La₂O₂S from the Materials Project"], "adds_to_formation_energy_eV": 1.23}, "unpaired_electrons": {"+2": 0, "+1": 1, "0": 0, "-1": 1, "-2": 0}, "capture_of_a_carrier": {"charge_before": -1, "captures": "electron", "zero_phonon_line_eV": 3.46, "relaxation_energy_eV": 1.68, "mean_phonon_energy_meV": 64, "huang_rhys_factor": 26.3, "classical_barrier_to_nonradiative_capture_eV": 0.47, "emission_peak_if_radiative_eV": 1.78, "emission_width_at_300_K_eV": 0.84}}, "ground_state": {"method": "r²SCAN", "program": "our DFT code", "energy_above_hull_meV_per_atom": 0, "magnetic_order": "none"}, "notes_on_the_results": {"notes": ["Aligned by the mean electrostatic potential, HSE06's valence-band top lies 0.68 eV below r²SCAN's, and its conduction-band bottom 0.79 eV above r²SCAN's, whose gap is 5.33 eV with the supercell's settings. Unless it is said below, a deep level stays put while those edges move, so its depth changes by that edge's shift.", "The formation energies and levels are from single points in our DFT code with r²SCAN, at the same k-point, on the structures that VASP relaxed: the perfect cell's and the defect's at charges of +2, +1, 0, −1 and −2. The elements' energies are our DFT code's too, as the chemical potentials are. The structures, the spins, the orbitals that decide which states count and the relaxation that follows a capture are VASP's. So are r²SCAN's own gap and band edges above.", "At a charge of −2, it has 3 La at 2.21 to 2.41 Å, 5 O at 2.37 to 2.69 Å and 1 S at 2.61 Å, and 2 O atoms have moved 0.6 to 0.7 Å away from it. At a charge of −1, with one unpaired electron and 87% of the atoms' spin on two O, it has 2 O at 2.04 to 2.36 Å and 3 La at 2.31 to 2.43 Å. At a charge of 0, it has 1 O at 1.47 Å. At a charge of +1, with one unpaired electron and 77% of the atoms' spin on two O, it has 1 O at 1.42 Å. At a charge of +2, it has 2 O at 1.46 Å.", "From its element at 0 K, whatever else that would form, it costs 1.10 eV less.", "At a charge of −1 the defect can capture an electron from the conduction-band bottom, which frees 3.46 eV. The atoms then move, by 3.5 amu^½ Å in mass-weighted distance, and give 1.68 eV to phonons, so the emission peaks at 1.78 eV. Of that relaxation, 0.39 eV is the correction for the cell's size, mostly for the ions' polarisation beyond it. The motion and its forces are only those within the cell. By the forces that set off that motion, the phonons' mean energy is 64 meV, and so the Huang–Rhys factor is 26. That makes the band 0.77 eV wide at half its height in the cold, and 0.84 eV at 300 K. The two states' parabolas cross 0.47 eV up, which is the classical barrier to capture without light. Any error in HSE06's gap passes into these energies. Stiff modes rule the phonons' mean energy, so the Huang–Rhys factor is a lower bound. In our tests in GaN, this method's emission peaks were 0.15 to 0.9 eV too low.", "Much of the conduction-band bottom lies on La, whose 4f levels r²SCAN misplaces, so the defect's levels are less sure than usual.", "O₂ is taken as no richer than at 1000 K and 1 bar, and all else is at 0 K. With the Fermi level less than 0.05 eV above the valence-band top, or less than 2.49 eV below the conduction-band bottom, its energy is below zero, so it would form until it had pushed the Fermi level back.", "The charges +1 and −1 are stable by 0.02 eV at most, which is within this method's error, so they may not all be stable. Each charge's spin was chosen at a k-point that splits degenerate levels, and in PBEsol unless another came close there, so a higher one may be the true one. Only its likeliest places were calculated, so a lower one may have been missed. Only the nearest neighbours are listed, so longer bonds may be left out. HSE06 often makes so wide a gap too narrow, by a few tenths of an eV or, in the widest, by over 2 eV, so levels may lie further from one edge or both than is given, and one just inside the true gap may be missed. The edges' error also passes into the formation energies of charged states, and of those with a shallow or localised carrier."]}, "run_times": {"this_property": ["Our DFT code, r²SCAN single point, 7 runs: from 9 s (18 atoms, 36 k-points) to 66 s (73 atoms, 1 k-point, spin-polarised, charged cell) on 4 vCPUs, summing to 4.5 min.", "Our DFT code, HSE06 single point with band energies (18 atoms, 30 k-points, bands at 3 k-points): 90 s on 16 vCPUs (AMD EPYC).", "Our DFT code, r²SCAN single point with band energies (18 atoms, 80 k-points, bands at 4 k-points): 16 s on 4 vCPUs (AMD EPYC).", "Our DFT code, r²SCAN DFPT Γ-point phonons, permittivity and Born charges with their ground state (18 atoms, 36 k-points, further k-points of its own for the field's response): 34 s on 16 vCPUs (AMD EPYC).", "pydefect, finite-size charge corrections, 18 runs: 2 to 4 s each on 4 vCPUs, summing to 51 s.", "Its runs, timed or not, include those on the perfect crystal, and any on an element, but not those behind its hull of competing phases."]}}